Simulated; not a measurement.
{"formula": "Si2ON2", "space_group": "Cmc2_1", "property": "relaxed structure and ground state", "method": {"name": "rev-vdW-DF2", "program": "VASP 6.6.1", "in_general": "The crystal is relaxed with density functional theory in VASP, a plane-wave PAW code, using rev-vdW-DF2, a nonlocal van der Waals functional, with spin. DFT starts from a learned potential's guess (PET-MAD or PET-OMat) where that lies near the starting structure, and from the starting structure too where the guess goes far. A few collinear magnetic orders are tried wherever a moment survives, and the relaxation keeps the starting symmetry unless such an order lowers it. All this is at 0 K, for perfectly ordered crystals, without zero-point energy, spin–orbit coupling or a Hubbard U. VASP gives the energies, forces and stresses, and our own optimiser moves the atoms and the cell, with the stress corrected for the finite cutoff."}, "structure": {"cell": {"a": 8.929, "b": 5.506, "c": 4.873}, "sites": [["Si", "8b", 0.1759, 0.1527, 0], ["O", "4a", 0, 0.2207, 0.0573], ["N", "8b", 0.2154, 0.1248, 0.6538]], "relaxed_in": "rev-vdW-DF2", "starting_structure": "a measured one from the Crystallography Open Database", "before_relaxation": {"space_group": "Cmc2_1", "cell": {"a": 8.872, "b": 5.492, "c": 4.849}, "sites": [["Si", "8b", 0.1768, 0.1511, 0], ["O", "4a", 0, 0.2127, 0.0515], ["N", "8b", 0.219, 0.1229, 0.6548]]}}, "values": {"volume_Å3_per_atom": 11.98, "density_g_per_cm3": 2.78, "formation_energy_eV_per_atom": -1.714, "band_gap_eV": 4.92, "least_direct_gap_eV": 4.92, "magnetic_order": "none"}, "measured": ["Measured at an unlisted temperature: a = 8.872 Å, b = 5.492 Å and c = 4.849 Å (Sjöberg et al., Acta Crystallographica C, 1991; COD 2000185). The relaxed volume is 1.4% larger. In the measured cell, the relaxed fractional coordinates put every atom within 0.05 Å of its measured place."], "notes_on_the_results": {"notes": ["Relaxed Si₂ON₂: space group Cmc2_1, 10 atoms in the primitive cell, 11.98 Å³ per atom, 2.78 g/cm³", "Neighbours: Si has 1 O at 1.64 Å and 3 N (2 at 1.73 and 1 at 1.74 Å) [SiON₃ tetrahedron]. O has 2 Si at 1.64 Å (147° apart). N has 3 Si (2 at 1.73 and 1 at 1.74 Å). The shortest Si–Si distance is 2.96 Å.", "Formation energy: −1.714 eV per atom, from Si (space group Fd-3m), O₂ molecules and N₂ molecules.", "Magnetism: no moments survive from a start with parallel spins.", "Band gap (rev-vdW-DF2): 4.92 eV, direct, at Γ."]}, "run_times": {"this_calculation": ["VASP, rev-vdW-DF2 single point, 2 runs (10 atoms): 30 s (48 k-points, spin-polarised, light settings) and 61 s (180 k-points) on 16 vCPUs (AMD EPYC).", "The learned potential PET-OMat, finite-difference Hessian to precondition DFT's relaxation (10 atoms): 11 s on 4 vCPUs (AMD EPYC).", "VASP, rev-vdW-DF2 relaxation (10 atoms, 48 k-points, 4 steps): 2.0 min on 16 vCPUs (AMD EPYC).", "VASP, rev-vdW-DF2 single point with band energies (10 atoms, 72 k-points, bands at 104 k-points): 56 s on 16 vCPUs (AMD EPYC).", "Together these used 71 vCPU-minutes."]}}